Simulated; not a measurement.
{"formula": "Ba4AsPI2", "space_group": "P2/m", "property": "band gap", "method": {"name": "HSE06, without phonons or spin–orbit coupling, but for the values that name the coupling", "program": "dft", "known_error": "In our tests on 150 semiconductors to which it gave 1 to 4 eV, HSE06 missed the measured gap by 0.3 eV on average, and was up to about 1 eV too narrow in ionic ones."}, "notes": ["The change that spin–orbit coupling makes to the gap is from HSE06 made self-consistent with it.", "In our tests on 16 gaps under 4 eV, HSE06 with the coupling was 0.2 eV narrower than measured on average, and it can be 1 eV narrower in an ionic crystal.", "Coordinates of k are in the reciprocal axes of the conventional cell."], "structure": {"cell": {"a": 8.261, "b": 4.769, "c": 8.686, "beta": 108.48}, "sites": [["Ba", "2m", 0.2691, 0, 0.7976], ["Ba", "2n", 0.2381, 0.5, 0.2039], ["As", "1a", 0, 0, 0], ["P", "1e", 0.5, 0.5, 0], ["I", "1f", 0, 0.5, 0.5], ["I", "1g", 0.5, 0, 0.5]], "relaxed_in": "r²SCAN+rVV10", "starting_structure": "a calculated one from the Alexandria database"}, "values": {"band_gap_eV": 1.81, "gap_type": "direct", "valence_top_at": "Γ", "conduction_bottom_at": "Γ", "least_direct_gap_eV": 1.81, "band_gap_with_spin_orbit_eV": 1.76, "least_direct_gap_with_spin_orbit_eV": 1.76}, "ground_state": {"method": "r²SCAN+rVV10", "program": "dft", "energy_above_hull_meV_per_atom": 1, "band_gap_eV": 1.39, "band_gap_with_spin_orbit_eV": 1.35, "magnetic_order": "none"}, "notes_on_the_results": {"notes": ["The conduction bands are as low at the zone-boundary point k = (0.5, 0.5, −0.5), to within 0.01 eV."]}, "run_times": {"this_property": ["HSE06 single point with band energies, 2 runs (8 atoms): 6 s (12 k-points, bands at 1 k-point) and 20 s (50 k-points, bands at 7 k-points) on 16 vCPUs (AMD EPYC).", "HSE06+SOC single point with band energies (8 atoms, 12 k-points, bands at 1 k-point): 25 s on 16 vCPUs (AMD EPYC).", "Together these used 14 vCPU-minutes."]}}